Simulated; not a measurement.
{"fragment": "CH3CH2OH", "formula": "C2H6O", "covered_by": "CO*, 10 in the cell, or 9.8 a nm²", "face": "Ru(0001)", "about": "Part of a network of reactions for the thermal atomic layer deposition of Ru on itself. The slab was cut from the crystal at rev-vdW-DF2's lattice (a = 2.711, c = 4.276 Å), and is 6.4 Å thick, with its lowest 50% of atoms held. In rev-vdW-DF2's tests of this slab with Cl, CO and an adatom, a finer k-mesh than the energies' moved an energy of adsorption by up to 0.01 eV (0.5%), a wider cell (where the site was the same) by 0.01 eV (0.6%), and more held layers by 0.07 eV (3.3%), where the percentages are of those energies' mean size.", "method": "Plane-wave PAW DFT in our DFT code. rev-vdW-DF2 made the structures and vibrations, from starts that learned potentials proposed, and r²SCAN+rVV10, optB88-vdW and RPBE are single points on those structures. optB88-vdW is close kin to rev-vdW-DF2, so their agreement shows little. RPBE has no dispersion, so it binds large fragments too weakly, to the slab and to each other. A star marks what is adsorbed. Energies are electronic, with no zero-point energy unless they say so. PET-MAD ran with D3 dispersion. The slab is Ru64, with its lowest 32 atoms held, in a cell of 1.02 nm² by 25 Å, with a dipole correction. Its k-mesh is 2×2 shifted for structures and 3×3 shifted for energies, which are extrapolated from a Gaussian smearing of 0.2 eV. Each energy had a search for lower electronic states. rev-vdW-DF2's also tested for a magnet, and the other methods have spin only where it found one. In a bond or a structure the slab's atoms are marked (s) and the layer's (l), and z is from the slab's highest atom under the layer alone. Atoms count as bonded within 1.22 times the sum of their covalent radii plus 0.1 Å, and hollows of different stacking aren't told apart. Wavenumbers are with the slab held still, so by the reduced mass the stretch of a bond to one of its atoms is too low, by up to about half where that atom is much the lighter. The layer is held still too, so the stretch of a heavy atom's bond to one of its light atoms can be several times too low. The layer's copies are spectators, and whatever the equation names is added to them. Every structure has that same count, which stay whole on the slab but are arranged anew, and its energy is taken against the layer alone, as its own search arranged it, which needn't be the lowest way. What is added can squeeze the spectators into the rest of a small cell, which can cost more than on a wide face at this coverage. Only a metal atom that is added, bare or in a complex, may bond to spectators, and not if one of its ligands is their like. Any other bond to one counts as another species, and so as another step. Whether such a layer would form, or last at a process's temperature, isn't tested here.", "the_layer_alone_in_rev-vdW-DF2": {"copies_by_their_bonds": {"C to 3 Ru": 7, "C to 1 Ru": 3}}, "known_errors": ["Against 9 binding energies of H, O and small molecules on Ru, Rh and Ir, derived from measurements, the mean absolute error was 0.33 eV (29% of the mean size) in rev-vdW-DF2, 0.49 (43%) in r²SCAN+rVV10, 0.33 (29%) in optB88-vdW and 0.29 (25%) in RPBE. In rev-vdW-DF2, all of them were too strong. RPBE's error is mostly that of NH₃ and two alkanes, which it binds too weakly or not at all. In rev-vdW-DF2, 7 differences between them of over 0.2 eV (0.61 on average) were 25% off, and 100% had the right sign. So rev-vdW-DF2 missed our pass mark (0.2 eV and 25%, with differences under 50% off and 85% right in sign). Trends between faces are barely tested. No measured case had a halogen, a precursor or a large ligand, or was on Mo or a compound.", "That check is of clean faces. Among spectators only two values were checked, water's binding among O on Ru and CO's barrier to burning among O on Rh (with 0.44 of a layer, against the measured 0.5), and the mean absolute error was 0.18 eV (20% of the mean size) in rev-vdW-DF2, 0.33 (37%) in r²SCAN+rVV10, 0.18 (21%) in optB88-vdW and 0.27 (30%) in RPBE. These are too few for a pass.", "A lower arrangement may exist. A fragment that is no step's reactant has seldom had such a start.", "Of 161 random states and tops on covered faces, a search twice as long from another seed found one lower by over 0.1 eV for 29 (18%), by 1.12 eV at most, and only a higher one for 25. It found one for 1 of the 2 that had none.", "In 14 random cases with no spin in the narrower cells, VASP's r²SCAN+rVV10 gave the saddles' heights over their two ends within 0.008 eV of this program's on average (1.0% of their mean size), and 0.04 eV at worst."], "search": "The learned potential PET-MAD relaxed 72 starts, and then 32 changes to the lowest. Another learned potential relaxed the lowest again. DFT relaxed 5 of the proposed structures.", "reaction": "CH3CH2OH(g) → CH3CH2OH*", "its_energy_eV": {"covered": {"rev-vdW-DF2": -1.1, "r²SCAN+rVV10": -1.26, "optB88-vdW": -1.18, "RPBE": 0.18, "range": "1.44 eV, 155% of their mean size (0.16 eV without RPBE)", "signs": "differ, but only by RPBE's"}, "clean": {"rev-vdW-DF2": -0.83, "r²SCAN+rVV10": -1.02, "optB88-vdW": -0.88, "RPBE": -0.03}}, "rise_from_the_clean_face_eV": {"rev-vdW-DF2": -0.26, "r²SCAN+rVV10": -0.25, "optB88-vdW": -0.3, "RPBE": 0.21, "range": "0.51 eV, 200% of their mean size (0.05 eV without RPBE)", "signs": "differ, but only by RPBE's"}, "in_rev-vdW-DF2": {"bonded": "O to 1 Ru", "bonded_on_the_clean_face": "O to 1 Ru", "bonds_to_the_slab_Å": {"O8–Ru(s)": [2.23]}, "own_bonds_Å": {"C1–H2": 1.09, "C1–H3": 1.1, "C1–H4": 1.1, "C1–C5": 1.51, "C5–H6": 1.1, "C5–H7": 1.1, "C5–O8": 1.47, "O8–H9": 0.98}, "bader_charge_e": 0.14, "bader_charges_e": {"C1": 0.03, "H2": 0.04, "H3": 0.01, "H4": 0.02, "C5": 0.42, "H6": 0.06, "H7": 0.03, "O8": -1.07, "H9": 0.59}, "work_function_eV": {"the_layer_alone": 6.91, "with_it": 6.18}, "wavenumbers_cm-1": "92 123 144 159 166 211 280 455 497 798 836 978 1065 1110 1246 1334 1367 1387 1437 1438 1454 2951 2985 3012 3041 3067 3431", "to_the_nearest_spectators_Å": ["H9–O(l) 1.92", "H6–O(l) 2.16", "H2–O(l) 2.46"], "structure_Å": "C1 0.00 0.00 4.54; H2 0.50 0.96 4.35; H3 0.76 -0.76 4.78; H4 -0.65 0.11 5.42; C5 -0.85 -0.44 3.37; H6 -1.36 -1.39 3.60; H7 -1.60 0.31 3.08; O8 -0.01 -0.66 2.18; H9 0.77 -1.18 2.47; Ru(s) -0.22 -0.67 -0.04; O(l) 2.40 -2.17 2.58; O(l) -3.06 -2.22 2.55; O(l) -0.33 2.42 2.56"}, "run_times": ["a search for a fragment's layers with the learned potential PET-MAD (104 atoms): 2,716 s on 16 vCPUs (AMD EPYC).", "anneals by molecular dynamics, and relaxations with a learned potential, and not DFT (84 atoms): 67 s on one shared H100.", "relaxations with a learned potential, and not DFT, 2 runs (84 to 93 atoms): 2 s each on one shared H100.", "rev-vdW-DF2 relaxation of a slab in our DFT code, 9 runs (84 to 93 atoms): 60 to 469 s each on 16 vCPUs (AMD EPYC, Intel Xeon).", "rev-vdW-DF2 single point on a slab in our DFT code, with a search for lower electronic states, 4 runs (84 to 93 atoms): 28 to 1,952 s each on 16 vCPUs (AMD EPYC, Intel Xeon).", "a search for a fragment's poses with the learned potential PET-MAD (73 atoms): 153 s on 16 vCPUs (AMD EPYC).", "a search for a fragment's poses among spectators with the learned potential PET-MAD (93 atoms): 685 s on 16 vCPUs (Intel Xeon).", "r²SCAN+rVV10 single point on a slab in our DFT code, with a search for lower electronic states, 2 runs (84 to 93 atoms): 264 to 578 s each on 16 vCPUs (Intel Xeon).", "optB88-vdW single point on a slab in our DFT code, with a search for lower electronic states, 2 runs (84 to 93 atoms): 74 to 328 s each on 16 vCPUs (AMD EPYC, Intel Xeon).", "RPBE single point on a slab in our DFT code, with a search for lower electronic states, 2 runs (84 to 93 atoms): 48 to 55 s each on 16 vCPUs (AMD EPYC).", "rev-vdW-DF2 force constants of an adsorbate by finite differences in our DFT code, 2 runs (93 atoms): 343 to 1,855 s each on 16 vCPUs (AMD EPYC, Intel Xeon)."]}